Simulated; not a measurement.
{"formula": "Sr2Pd5Ga3", "space_group": "Ibam", "property": "relaxed structure and formation energy", "method": {"name": "r²SCAN", "program": "dft", "known_error": "On alloys and other crystals with few anions or none in our tests, it missed measured formation enthalpies by 0.05 eV per atom and volumes by 1.5% on average. Its competing phases and elements may have used any of our builds. Put on one zero, their energies agreed within 0.13 meV per atom in nine of ten, but about one magnetic run in fifty ended in another state."}, "notes": ["A learned potential took the relaxation's first steps, and DFT finished it. No distortion of lower symmetry was looked for, except any that an order of spins or orbitals brings, so the crystal may be unstable against one.", "The hull is built from a list of measured and predicted phases of these elements, in the same method. Most of those were relaxed by a learned potential and then loosely by DFT, which in a few left the potential's cell as it was.", "In our tests the cohesive energies of 22 transition metals missed by 0.4 eV per atom on average, and a compound carries its elements' errors in proportion.", "The states at the Fermi level are averaged over about 0.1 eV.", "A label such as Pd1 counts that element's sites, in the structure's order.", "The formation energy is relative to fcc Sr (ferromagnetic in r²SCAN, unlike the real metal; the moments lower that metal by about 8 meV per Sr atom), fcc Pd (ferromagnetic in r²SCAN, unlike the real metal; the moments lower that metal by about 10 meV per Pd atom) and α-Ga.", "Our list of phases has no other structure of this formula, so none was compared."], "values": {"formation_energy_eV_per_atom": -0.72, "energy_above_hull_meV_per_atom": 73, "cohesive_energy_eV_per_atom": 3.98, "band_gap_eV": 0.0, "states_at_fermi_level_per_eV_per_atom": 0.4, "unenhanced_sommerfeld_coefficient_mJ_per_K2_per_mol_of_atoms": 0.94, "density_g_per_cm3": 7.63, "volume_Å3_per_atom": 19.94, "magnetic_order": "none", "dimensions_of_bonding": 3, "is_polar": false, "nearest_neighbours_Å": {"Pd–Ga": 2.49, "Sr–Pd": 3.23}, "neighbours": {"Sr": "11 Pd at 3.23 to 3.62 Å and 6 Ga at 3.32 to 3.48 Å", "Pd1": "4 Ga at 2.51 Å, 4 Pd (2 at 2.96 and 2 at 3.07 Å) and 4 Sr at 3.47 Å [distorted cuboctahedron]", "Pd2": "2 Ga at 2.50 Å (108° apart), 5 Pd (2 at 2.77, 1 at 2.96 and 2 at 3.07 Å) and 4 Sr (2 at 3.23 and 2 at 3.39 Å)", "Pd3": "3 Ga (1 at 2.49 and 2 at 2.50 Å), 2 Pd at 2.77 Å and 5 Sr at 3.31 to 3.62 Å", "Ga1": "4 Pd at 2.50 Å, 2 Ga at 3.07 Å and 4 Sr at 3.36 Å", "Ga2": "5 Pd (1 at 2.49, 2 at 2.50 and 2 at 2.51 Å) and 4 Sr (2 at 3.32, 1 at 3.45 and 1 at 3.48 Å)"}, "lowest_mixture_of_other_formulas": [{"formula": "SrPd3Ga2", "space_group": "P6/mmm", "share_of_atoms": 0.857, "formation_energy_eV_per_atom": -0.812, "structure_is_from": "OQMD"}, {"formula": "Sr2Pd3", "space_group": "Cmce", "share_of_atoms": 0.071, "formation_energy_eV_per_atom": -0.644, "structure_is_from": "OQMD"}, {"formula": "Sr2Pd2Ga", "space_group": "Fdd2", "share_of_atoms": 0.071, "formation_energy_eV_per_atom": -0.71, "structure_is_by_analogy": true}], "energy_above_that_mixture_meV_per_atom": 73}, "structure": {"cell": {"a": 9.982, "b": 13.031, "c": 6.131}, "sites": [["Sr", "8j", 0.2428, 0.3656, 0], ["Pd", "4a", 0, 0, 0.25], ["Pd", "8g", 0, 0.2273, 0.25], ["Pd", "8j", 0.1191, 0.6211, 0], ["Ga", "4b", 0.5, 0, 0.25], ["Ga", "8j", 0.1316, 0.1145, 0]], "relaxed_in": "r²SCAN", "before_relaxation": {"source": "a calculated one from the Alexandria database", "space_group": "Ibam", "cell": {"a": 10.045, "b": 13.068, "c": 6.248}, "sites": [["Sr", "8j", 0.242, 0.3653, 0], ["Pd", "4a", 0, 0, 0.25], ["Pd", "8g", 0, 0.227, 0.25], ["Pd", "8j", 0.1194, 0.6213, 0], ["Ga", "4b", 0.5, 0, 0.25], ["Ga", "8j", 0.1322, 0.1135, 0]]}}, "notes_on_the_results": {"notes": ["No lower state came from starting with parallel spins."]}, "run_times": {"relaxation_and_ground_state": ["The learned potential PET-MAD, first guess at the structure, which DFT may not use (20 atoms): 13 s on 4 vCPUs (AMD EPYC).", "r²SCAN single point, 2 runs (20 atoms): 37 s (96 k-points, light settings) and 41 s (24 k-points, spin-polarised) on 4 vCPUs (Intel Xeon).", "r²SCAN single point, 3 runs (20 atoms): from 17 s (96 k-points, spin-polarised, light settings) to 25 s (256 k-points) on 16 vCPUs (Intel Xeon), summing to 62 s.", "r²SCAN relaxation, 2 runs (20 atoms): 32 s (256 k-points, 5 steps) and 43 s (96 k-points, 6 steps) on 16 vCPUs (Intel Xeon).", "r²SCAN single point with band energies (20 atoms, 135 k-points, bands at 122 k-points): 72 s on 16 vCPUs (Intel Xeon).", "Together these used 62 vCPU-minutes."]}}